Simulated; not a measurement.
{"formula": "Nd3PuN4", "space_group": "P2/c", "property": "band gap", "method": {"name": "HSE06, without phonons or spin–orbit coupling", "program": "our DFT code", "known_error": "In our tests HSE06 left no gap in two magnets that are measured to have one of about 1 eV or more."}, "notes": ["The calculation keeps the crystal's symmetry, so it could miss a gap that needs orbitals or charges to order, or atoms to pair.", "The remaining notes are on the crystal's structure and ground state.", "Nd is calculated as trivalent, with its 4f electrons held in the core, so their moment and levels are left out. Its PAW file is pslibrary's, regenerated with an added f projector that was set by agreement with VASP.", "A partly filled 5f shell has several states in r²SCAN, and a calculation can end in one that is up to 0.1 eV per atom above the lowest, with another gap and another ranking of the magnetic orders. In our tests, r²SCAN's volumes for metals with moments on plutonium ran from 6% too small to 10% too large.", "The ground state's moments on plutonium are the spins alone, without the orbital moments that spin–orbit coupling brings. The real moments on plutonium, and their order, may be quite different, and in many such metals they vanish.", "DFT can miss strong correlation in the 5f bands of plutonium, so the real states at the Fermi level may be quite different.", "The ground state's values with spin–orbit coupling are our DFT code's without it, plus the changes that VASP finds in r²SCAN, since our DFT code can't add it with our PAW files that hold 4f electrons in the core.", "r²SCAN can give a metal moments that are too large, or that the real one lacks, and can choose the wrong order."], "values": {"band_gap_eV": 0.0}, "structure": {"cell": {"a": 6.237, "b": 7.211, "c": 6.236, "beta": 109.45}, "sites": [["Nd", "2e", 0, 0.125, 0.25], ["Nd", "2e", 0, 0.6245, 0.25], ["Nd", "2f", 0.5, 0.3752, 0.25], ["Pu", "2f", 0.5, 0.8753, 0.25], ["N", "4g", 0.2542, 0.3667, 0.508], ["N", "4g", 0.2672, 0.1167, 0.9957]], "relaxed_in": "r²SCAN", "starting_structure": "a calculated one from the Alexandria database"}, "ground_state": {"method": "r²SCAN", "program": "our DFT code", "energy_above_hull_meV_per_atom": 2, "band_gap_eV": 0.0, "band_gap_with_spin_orbit_eV": 0.0, "magnetic_order_without_4f_moments": "antiferromagnetic"}, "notes_on_the_results": {"notes": ["The remaining notes are on the crystal's structure and ground state.", "Spin–orbit coupling takes the ground state's density of states at the Fermi level from 0.35 to 0.48 per eV per atom."]}, "run_times": {"this_property": ["Our DFT code, HSE06 single point with band energies, 2 runs (32 atoms, 36 k-points, bands at 12 k-points, spin-polarised): 40 to 52 min each on 32 vCPUs (Intel Xeon).", "Our DFT code, PBEsol+U single point, 3 runs (32 atoms, 4 k-points, spin-polarised): 28 to 76 s each on 4 vCPUs (Intel Xeon), summing to 2.8 min.", "Our DFT code, PBEsol+U search for the lowest filling of the orbitals (32 atoms, 4 k-points, spin-polarised, light settings): 4.4 min on 4 vCPUs (Intel Xeon).", "Together these used 49 vCPU-hours."]}}